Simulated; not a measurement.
{"formula": "RbCrS2", "space_group": "R-3m", "property": "band gap", "method": {"name": "HSE06, without phonons or spin–orbit coupling", "program": "dft", "known_error": "In our tests on 44 magnetic insulators of 3d metals, HSE06 missed the measured gap, mostly an edge of absorption, by 0.7 eV on average, and was usually too wide."}, "notes": ["The least direct gap is taken within one spin.", "HSE06's band edges were sought on its k-mesh, at points where the ground state's bands lie at or near their edges, and where its own levels pointed to a narrower gap. So a place that symmetry doesn't fix is usually taken from those bands, and is only rough.", "HSE06 can open a false gap in a magnetic chalcogenide, pnictide or intermetallic compound of V, Cr, Fe, Co or Ni that is really a metal, or make a real gap far too wide: in one of our tests three times the measured one.", "Coordinates of k are in the reciprocal axes of the conventional cell.", "The remaining notes are on the crystal's structure and ground state.", "r²SCAN can choose the wrong magnetic order, or give one to a crystal that really has none."], "caution": "The crystal's structure or ground state is in some doubt; see the notes after the results.", "structure": {"cell": {"a": 3.675, "c": 22.179}, "sites": [["Rb", "3a", 0, 0, 0], ["Cr", "3b", 0, 0, 0.5], ["S", "6c", 0, 0, 0.2231]], "relaxed_in": "r²SCAN", "starting_structure": "a calculated one from the Alexandria database"}, "values": {"band_gap_eV": 2.47, "gap_type": "indirect", "valence_top_at": "Γ", "conduction_bottom_at": "near k = (0.24, 0, 0.89)", "least_direct_gap_eV": 2.79, "least_direct_gap_at": "near k = (0.24, 0, 0.89)"}, "ground_state": {"method": "r²SCAN", "program": "dft", "energy_above_hull_meV_per_atom": 0, "band_gap_eV": 1.8, "magnetic_order": "ferromagnetic", "kind_of_order_is_decided_in_this_method": false}, "notes_on_the_results": {"notes": ["Both edges belong to the majority spin.", "The remaining notes are on the crystal's structure and ground state.", "The magnetic order is undecided, since the lowest states are too close to rank with confidence.", "The gap depends on the order: in r²SCAN and on the same k-points, another state, with opposed spins and no net moment, has a gap that is 0.14 eV wider."]}, "run_times": {"this_property": ["HSE06 single point with band energies (4 atoms, 100 k-points, bands at 5 k-points, spin-polarised): 22 s on 16 vCPUs (Intel Xeon)."]}}